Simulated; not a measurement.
{"material": "amorphous SiO₂/largely crystalline HfO₂ with an oxide layer of 75% Zr and 25% Sn", "family": "dipole layers between amorphous silica and largely crystalline hafnia", "design": {"dopant": "Zr", "codopant": "Sn", "share": 25}, "added_cations_1e14_per_cm2": {"Sn": 1.81, "Zr": 5.44}, "method": "Learned potentials made this structure. NEP89 quenched the two films, and PET-MAD relaxed them, and then, with every mass set to 25 u, melted the middle of the stack at 5000 K, held it at 3200 K for 4.5 ps, cooled it to 1400 K in 9 ps and then to 100 K, and relaxed it. r²SCAN at 500 eV (PAW, Γ point, dipole correction) then relaxed it for up to 12 steps, towards 0.12 eV/Å. Atoms tagged 0 stayed where the potentials put them, and those tagged 2 moved as one body. The undoped stacks' and crystalline oxides' values were calculated beforehand in the DFT code, with the same PAW files. A threshold shift is the vacuum step of a blank, which is the same stack with a layer of HfO₂, less this stack's.", "check_against_measurements": "This method missed its check: for six elements, differences between mean shifts were 0.32 V off, where 0.25 was allowed and predicting no change gives 0.44. That supports a large change's direction, and not its size. The other quantities are unchecked. No measured shift was compared for Sn. No measured shift was compared for Zr.", "limits": "There is no silicon channel, gate metal or fixed charge, and the layer was put at the interface by hand. The potentials have no explicit long-range electrostatics. PET-MAD's energies favour large dipoles more than r²SCAN's do, so it probably exaggerates differences between layers. The slab's free faces can set its gap. The melt's height is fixed by an assumed volume for each oxide, which the added thickness mostly repeats.", "note": "This is one small glass. Its step scatters from glass to glass by 0.6 to 1.2 V, depending on the layer, so only the mean of many is a prediction. A state's shares are as the DFT code divides it among the atoms, and another division would give other shares.", "zero_of_the_shifts": "The blank only adds HfO₂ to HfO₂, which should shift nothing, yet its vacuum step lies 0.26 ± 0.05 V from that of the stack with no layer, for an unknown cause. So the zero of these shifts is unsure by about that much, and those from the blank were mostly more negative than the measured ones. This layer's mean shift is negative from the blank and positive from the stack with no layer, so the calculation doesn't show which way it moves a threshold.", "threshold_shift_of_all_cells_V": {"mean": -0.15, "standard_error": 0.069, "cells": 124, "mean_from_the_stack_with_no_layer": 0.107}, "r2SCAN": {"vacuum_step_hafnia_less_silica_eV": -0.654, "slab_gap_eV": 2.417, "highest_filled_state_shares": {"Si": 0.0, "O": 0.95, "Hf": 0.04, "Zr": 0.01, "Sn": 0.0}, "lowest_empty_state_shares": {"Si": 0.04, "O": 0.57, "Hf": 0.01, "Zr": 0.03, "Sn": 0.35}, "threshold_shift_V": -1.368, "largest_force_left_eV_per_angstrom": 1.399, "dopants": {"Sn": {"effective_coordination_number": 4.59, "oxygen_bond_angstrom": 2.037, "share_of_its_oxygens_on_Si": 0.38, "share_of_its_oxygens_on_Hf": 0.25}, "Zr": {"effective_coordination_number": 5.09, "oxygen_bond_angstrom": 2.083, "share_of_its_oxygens_on_Si": 0.19, "share_of_its_oxygens_on_Hf": 0.62}}, "Si_O_Si_bridges": 44, "oxygens_on_one_Si": 8, "O_O_bonds": 0}, "structure_from_the_learned_potentials": {"cell_angstrom": [10.5, 10.5, 29.0], "elements": "Si O Si O Si O Si Si O O O Si O Si O O O Si O O O O Si O Si O O O O Si O O O O O O Si Si Si Si Si O O O O O Si O O O O O O O O O Si O O O Si Si O O O Si O Si O O Si Si O O Hf Hf O O Hf O Hf O O O O Hf Hf O Hf O Hf O O Hf O O O O O Hf O Hf O O O O Hf O O O O Hf O O Hf O O Hf Hf O O Hf O Hf Hf O Hf O O O Hf O O O Hf O O O O O O Hf Hf O O O O O O O Zr Zr O O O Zr O Zr O O Zr Zr Sn O Sn O O O", "tags": "010100001111110111111101100110010010111010000111100000100001010011010010121221122121122112221112211121211111221211112211122212121221221222121222111111111111111111111111", "positions_angstrom": [[3.743, 9.258, 7.173], [4.936, 3.702, 10.847], [0.996, 9.025, 6.332], [4.605, 1.156, 10.746], [5.669, 6.847, 7.34], [3.729, 0.395, 7.387], [1.188, 6.043, 6.012], [9.689, 3.949, 5.781], [9.771, 7.743, 12.296], [1.916, 8.381, 12.563], [9.238, 4.817, 11.776], [8.717, 1.536, 9.222], [1.031, 7.592, 10.227], [1.744, 4.042, 10.572], [6.398, 7.084, 8.765], [7.184, 7.567, 13.448], [6.919, 10.176, 15.179], [0.042, 4.576, 12.744], [0.457, 4.475, 9.652], [9.083, 0.642, 10.503], [9.568, 1.74, 16.419], [1.043, 3.549, 11.974], [3.985, 4.706, 6.134], [8.195, 9.674, 12.384], [4.594, 0.716, 12.319], [5.349, 4.508, 5.208], [6.988, 3.467, 7.042], [9.183, 1.248, 13.334], [1.685, 8.222, 19.254], [10.188, 5.199, 8.447], [9.614, 4.097, 7.408], [8.62, 3.031, 9.846], [8.946, 6.193, 8.731], [3.477, 3.138, 6.372], [2.702, 5.311, 10.766], [4.702, 2.614, 8.454], [6.475, 2.942, 13.586], [8.174, 8.062, 12.285], [4.21, 2.564, 10.016], [4.295, 1.884, 7.07], [8.064, 3.938, 11.082], [2.595, 9.152, 6.024], [4.532, 5.652, 7.384], [8.241, 4.316, 5.076], [0.747, 9.041, 7.943], [2.575, 2.771, 9.976], [0.753, 7.37, 11.841], [7.767, 7.603, 10.785], [0.94, 6.003, 12.695], [8.18, 1.117, 6.038], [0.695, 7.567, 5.665], [9.844, 1.242, 8.047], [0.072, 10.287, 5.844], [0.232, 5.026, 5.195], [2.015, 9.935, 10.323], [2.716, 5.594, 5.609], [6.854, 4.629, 5.89], [5.634, 1.477, 6.257], [7.288, 1.22, 8.448], [7.311, 3.03, 12.158], [9.772, 1.103, 6.396], [9.321, 0.294, 12.073], [5.046, 8.304, 6.837], [3.22, 8.6, 8.566], [7.158, 5.095, 10.347], [7.619, 6.489, 9.653], [6.85, 6.189, 6.4], [1.724, 8.75, 9.25], [0.929, 5.877, 7.624], [10.278, 2.436, 5.597], [1.881, 9.997, 11.938], [7.044, 1.832, 6.952], [9.813, 6.804, 18.263], [3.014, 3.101, 21.912], [5.41, 1.338, 18.549], [1.766, 6.592, 23.498], [5.869, 4.847, 23.922], [3.895, 3.094, 18.299], [2.68, 9.932, 19.708], [0.619, 4.843, 23.924], [1.766, 3.095, 23.498], [9.425, 1.484, 20.151], [8.264, 3.094, 21.912], [1.314, 3.084, 18.296], [0.334, 4.6, 16.535], [9.677, 8.343, 22.394], [7.016, 3.095, 23.498], [4.616, 6.642, 18.53], [2.643, 3.02, 19.863], [0.621, 8.343, 23.918], [4.428, 8.347, 22.394], [5.543, 10.096, 22.108], [4.193, 4.753, 20.261], [5.264, 4.664, 18.483], [2.514, 5.46, 14.942], [0.621, 1.345, 23.921], [8.263, 6.598, 21.911], [5.982, 7.703, 16.356], [4.096, 8.417, 20.288], [5.478, 8.435, 18.154], [3.062, 4.848, 23.87], [8.409, 6.699, 19.783], [0.292, 6.591, 22.108], [6.952, 1.357, 20.059], [6.599, 10.198, 18.24], [1.621, 4.871, 20.205], [8.039, 10.07, 19.746], [9.755, 9.436, 15.794], [0.294, 3.095, 22.108], [3.012, 10.094, 21.91], [7.01, 5.132, 19.531], [9.678, 4.843, 22.395], [1.595, 1.188, 19.915], [9.446, 4.893, 20.286], [7.959, 3.185, 19.755], [9.255, 3.404, 18.234], [8.313, 1.348, 23.87], [1.764, 10.093, 23.495], [0.233, 8.685, 17.361], [9.333, 8.417, 20.396], [1.605, 7.941, 16.122], [9.678, 1.346, 22.394], [5.87, 1.345, 23.923], [7.014, 6.596, 23.497], [0.304, 4.941, 18.568], [3.063, 8.345, 23.868], [2.912, 6.564, 19.703], [3.062, 1.347, 23.863], [2.226, 5.641, 17.977], [8.31, 4.846, 23.866], [4.428, 4.846, 22.395], [6.994, 8.111, 19.458], [8.313, 8.346, 23.87], [8.262, 10.097, 21.912], [8.68, 0.499, 15.125], [5.542, 3.096, 22.109], [3.013, 6.596, 21.911], [5.871, 8.348, 23.921], [4.627, 6.985, 14.261], [0.29, 10.094, 22.108], [4.154, 1.315, 20.22], [4.43, 1.345, 22.392], [7.016, 10.096, 23.499], [5.542, 6.597, 22.107], [7.474, 2.553, 14.82], [4.661, 4.805, 16.528], [0.362, 10.335, 12.218], [7.628, 5.155, 16.094], [5.827, 4.434, 13.784], [2.407, 2.239, 15.794], [3.17, 0.446, 16.251], [5.72, 8.89, 14.372], [9.991, 4.117, 14.148], [6.505, 3.026, 18.28], [4.859, 1.233, 16.603], [0.03, 1.44, 18.381], [2.962, 0.453, 12.627], [2.634, 7.362, 14.595], [1.458, 10.442, 17.618], [5.269, 9.797, 12.622], [2.487, 4.15, 16.438], [9.054, 3.766, 15.903], [5.913, 5.784, 15.303], [3.98, 9.939, 18.15], [4.631, 5.575, 11.452], [9.479, 10.091, 18.373], [5.265, 1.85, 13.284], [3.73, 9.355, 15.033]]}, "structure_after_r2SCAN": {"cell_angstrom": [10.5, 10.5, 29.0], "elements": "Si O Si O Si O Si Si O O O Si O Si O O O Si O O O O Si O Si O O O O Si O O O O O O Si Si Si Si Si O O O O O Si O O O O O O O O O Si O O O Si Si O O O Si O Si O O Si Si O O Hf Hf O O Hf O Hf O O O O Hf Hf O Hf O Hf O O Hf O O O O O Hf O Hf O O O O Hf O O O O Hf O O Hf O O Hf Hf O O Hf O Hf Hf O Hf O O O Hf O O O Hf O O O O O O Hf Hf O O O O O O O Zr Zr O O O Zr O Zr O O Zr Zr Sn O Sn O O O", "tags": "010100001111110111111101100110010010111010000111100000100001010011010010121221122121122112221112211121211111221211112211122212121221221222121222111111111111111111111111", "positions_angstrom": [[3.743, 9.258, 7.173], [4.746, 3.753, 11.017], [0.996, 9.025, 6.332], [4.474, 1.188, 10.623], [5.669, 6.847, 7.34], [3.729, 0.395, 7.387], [1.188, 6.043, 6.012], [9.689, 3.949, 5.781], [9.764, 7.77, 12.235], [1.873, 8.316, 12.466], [9.146, 4.81, 11.626], [8.718, 1.486, 9.195], [1.035, 7.537, 10.152], [1.739, 4.09, 10.572], [6.398, 7.084, 8.765], [7.203, 7.472, 13.433], [6.75, 10.244, 14.891], [-0.062, 4.52, 12.575], [0.501, 4.614, 9.694], [9.062, 0.514, 10.422], [9.55, 1.768, 16.071], [1.015, 3.493, 11.902], [3.985, 4.706, 6.134], [8.12, 9.606, 12.344], [4.504, 0.616, 12.133], [5.349, 4.508, 5.208], [6.988, 3.467, 7.042], [9.049, 1.279, 13.148], [1.556, 8.321, 18.793], [10.188, 5.199, 8.447], [9.614, 4.097, 7.408], [8.697, 2.981, 9.811], [8.946, 6.193, 8.731], [3.477, 3.138, 6.372], [2.72, 5.343, 11.036], [4.702, 2.614, 8.454], [6.392, 2.782, 13.394], [8.167, 7.988, 12.249], [4.166, 2.645, 9.983], [4.295, 1.884, 7.07], [7.99, 3.892, 10.953], [2.595, 9.152, 6.024], [4.532, 5.652, 7.384], [8.241, 4.316, 5.076], [0.747, 9.041, 7.943], [2.55, 2.901, 9.848], [0.697, 7.325, 11.736], [7.732, 7.478, 10.797], [0.796, 5.952, 12.576], [8.18, 1.117, 6.038], [0.695, 7.567, 5.665], [9.844, 1.242, 8.047], [0.072, 10.287, 5.844], [0.232, 5.026, 5.195], [1.928, 9.929, 10.29], [2.716, 5.594, 5.609], [6.854, 4.629, 5.89], [5.634, 1.477, 6.257], [7.288, 1.22, 8.448], [7.216, 2.957, 11.995], [9.772, 1.103, 6.396], [9.261, 0.22, 11.991], [5.046, 8.304, 6.837], [3.22, 8.6, 8.566], [7.048, 4.995, 10.224], [7.576, 6.412, 9.62], [6.85, 6.189, 6.4], [1.722, 8.729, 9.213], [0.929, 5.877, 7.624], [10.278, 2.436, 5.597], [1.804, 9.95, 11.894], [7.044, 1.832, 6.952], [9.682, 6.894, 17.81], [2.851, 3.237, 21.441], [5.299, 1.461, 18.07], [1.602, 6.729, 23.027], [5.706, 4.983, 23.451], [3.757, 3.227, 17.782], [2.537, 10.069, 19.258], [0.456, 4.98, 23.454], [1.603, 3.231, 23.027], [9.276, 1.603, 19.691], [8.1, 3.23, 21.442], [1.202, 3.186, 17.866], [0.304, 4.677, 16.092], [9.514, 8.479, 21.923], [6.852, 3.231, 23.028], [4.474, 6.731, 18.08], [2.54, 3.14, 19.406], [0.458, 8.48, 23.448], [4.265, 8.483, 21.923], [5.38, 10.233, 21.638], [4.037, 4.848, 19.785], [5.157, 4.781, 18.058], [2.718, 5.287, 14.314], [0.458, 1.481, 23.45], [8.1, 6.734, 21.441], [5.767, 7.711, 15.896], [4.003, 8.564, 19.753], [5.273, 8.549, 17.845], [2.899, 4.984, 23.4], [8.268, 6.805, 19.361], [0.128, 6.728, 21.638], [6.806, 1.475, 19.575], [6.439, 10.282, 17.792], [1.486, 5.005, 19.732], [7.89, 10.18, 19.303], [9.635, 9.411, 15.411], [0.13, 3.231, 21.637], [2.849, 10.23, 21.44], [6.88, 5.247, 19.076], [9.515, 4.979, 21.924], [1.459, 1.301, 19.489], [9.311, 5.013, 19.81], [7.828, 3.293, 19.313], [9.155, 3.525, 17.801], [8.15, 1.485, 23.399], [1.601, 10.23, 23.025], [0.067, 8.714, 17.049], [9.199, 8.542, 19.901], [1.326, 7.826, 15.699], [9.515, 1.482, 21.924], [5.707, 1.481, 23.453], [6.851, 6.732, 23.026], [0.19, 5.048, 18.129], [2.9, 8.481, 23.398], [2.774, 6.652, 19.246], [2.899, 1.483, 23.393], [2.14, 5.737, 17.488], [8.146, 4.982, 23.396], [4.265, 4.982, 21.924], [6.846, 8.211, 19.026], [8.15, 8.482, 23.4], [8.099, 10.233, 21.442], [8.578, 0.492, 14.913], [5.379, 3.232, 21.639], [2.85, 6.732, 21.441], [5.708, 8.484, 23.45], [4.668, 6.726, 13.444], [0.126, 10.23, 21.638], [4.006, 1.438, 19.707], [4.267, 1.481, 21.922], [6.853, 10.232, 23.028], [5.379, 6.733, 21.636], [7.34, 2.553, 14.659], [4.644, 4.912, 16.096], [0.303, 10.281, 12.25], [7.639, 5.254, 15.668], [5.593, 4.26, 13.572], [2.252, 2.254, 15.397], [3.04, 0.47, 15.811], [5.719, 8.905, 14.078], [9.874, 3.943, 13.9], [6.394, 3.143, 17.805], [4.704, 1.285, 16.11], [-0.049, 1.51, 17.998], [2.899, 0.404, 12.58], [2.535, 7.324, 14.366], [1.342, 10.491, 17.202], [5.179, 9.683, 12.282], [2.4, 4.142, 16.053], [8.976, 3.772, 15.643], [5.967, 5.88, 14.967], [3.822, 10.055, 17.674], [4.105, 5.092, 12.406], [9.33, 10.195, 17.915], [5.192, 1.702, 13.137], [3.631, 9.113, 14.715]]}, "run_times": ["melt and quench of 2 cells with the learned potential PET-MAD, 64 runs (168 atoms): 4,384 to 7,392 s each on 4 vCPUs (AMD EPYC).", "r²SCAN relaxation, 128 runs (168 atoms): 112 to 1,447 s each on 16 vCPUs (AMD EPYC, Intel Xeon).", "HSE06 single point, 4 runs (168 atoms): 461 to 690 s each on 16 vCPUs (AMD EPYC, Intel Xeon)."]}